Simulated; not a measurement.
{"formula": "Ca2LaAg", "space_group": "P4mm", "property": "electric field gradients and quadrupole couplings", "method": {"name": "r²SCAN", "program": "dft", "known_error": "In our tests on 74 crystals, none a known magnet or with a U, 83 quadrupole couplings lay typically 10% from the measured ones, but small ones can be far off, and in four salts with nearly degenerate d orbitals Fe's Mössbauer splittings were mostly 1.6 to 3 times too large."}, "notes": ["The gradients are for atoms at rest. Vzz is the tensor's principal value of largest size. A coupling is the size of eQVzz/h, for the isotope's tabulated quadrupole moment Q (Stone, IAEA, INDC(NDS)-0833, 2021). A site's number counts its element's sites in the structure's order.", "The remaining notes are on the crystal's structure and ground state.", "r²SCAN can give a metal moments that are too large, or that the real one lacks, and can choose the wrong order."], "caution": "Some of these results are doubtful; see the notes after them.", "values": {"sites": {"Ca1": {"Vzz_1e21_V_per_m2": 0.83, "asymmetry": 0.0, "isotope": "43Ca", "quadrupole_coupling_size_MHz": 0.821, "highest_NQR_line_MHz": 0.176}, "Ca2": {"Vzz_1e21_V_per_m2": -0.91, "asymmetry": 0.24, "isotope": "43Ca", "quadrupole_coupling_size_MHz": 0.903, "highest_NQR_line_MHz": 0.192}, "La": {"Vzz_1e21_V_per_m2": 2.67, "asymmetry": 0.62, "Vzz_axis": "at right angles to c", "isotope": "139La", "quadrupole_coupling_size_MHz": 13.3, "highest_NQR_line_MHz": 2.74}, "Ag": {"Vzz_1e21_V_per_m2": -1.13, "asymmetry": 0.76}}}, "structure": {"cell": {"a": 3.779, "c": 9.587}, "sites": [["Ca", "1a", 0, 0, 0], ["Ca", "1b", 0.5, 0.5, 0.3156], ["La", "1a", 0, 0, 0.6183], ["Ag", "1b", 0.5, 0.5, 0.8171]], "relaxed_in": "r²SCAN", "starting_structure": "a calculated one from the Alexandria database"}, "ground_state": {"method": "r²SCAN", "program": "dft", "energy_above_hull_meV_per_atom": 55, "magnetic_order": "ferromagnetic", "kind_of_order_is_decided_in_this_method": false}, "notes_on_the_results": {"notes": ["At Ca1, Ca2 and Ag, a coarser mesh of k-points may change the gradient by up to a quarter, or by 0.04 × 10²¹ V/m² where it is small.", "The gradients are those of the magnetic state, whose order, uneven filling of the orbitals or slight distortion can give a site a gradient or an asymmetry that the structure's symmetry forbids. Where it makes a site's atoms differ, the largest is given. Vzz runs from +1.53 to +2.67 at La and from +0.73 to +0.83 at Ca1. An NQR line leaves out the hyperfine field of that order, which would split it.", "The remaining notes are on the crystal's structure and ground state.", "In its magnetic order, a distortion shifts atoms by up to 0.06 Å, which is averaged out in the structure that is given."]}, "run_times": {"this_property": ["r²SCAN single point with electric field gradients, with its SCF unconverged, 2 runs (8 atoms, 1,620 k-points, spin-polarised): 20 to 26 min each on 16 vCPUs (Intel Xeon).", "r²SCAN single point with electric field gradients (8 atoms, 1,620 k-points, spin-polarised): 9.4 min on 32 vCPUs (AMD EPYC).", "r²SCAN single point with electric field gradients (8 atoms, 720 k-points, spin-polarised): 18 min on 16 vCPUs (Intel Xeon).", "Together these used 22 vCPU-hours."]}}